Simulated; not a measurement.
{"formula": "RuSi", "space_group": "Pm-3m", "property": "Seebeck coefficient against doping and temperature", "of": {"carriers": "holes"}, "method": {"name": "Boltzmann equation at a constant relaxation time, on r²SCAN's bands with spin–orbit coupling", "program": "The DFT code and BoltzTraP2 26.3.1", "known_error": "In our tests on six undoped semimetals at 300 K, it had the wrong sign in four, and missed the measured coefficients by 9 to 177 μV/K. In later tests with the DFT code on ScAs and WSi₂, whose bands overlap by over 1 eV, it had the right signs, and missed their small coefficients by up to 7 μV/K. Our only test on a doped crystal whose bands overlap by over 0.1 eV in r²SCAN was Cu₃SbSe₄, which is really a semiconductor, and there it missed measured coefficients by up to 340 μV/K."}, "notes": ["Each mass is that of one parabolic band with as many holes and the same conductivity or Seebeck coefficient. Those are of the holes alone, and count the undoped crystal's own among them.", "While one sign of carrier conducts, the coefficient depends on how the relaxation time changes with energy, and not on its length. The second set of values has scattering in proportion to the density of states, which in doped crystals missed measurements by more, nearly always falling short, and sometimes had the wrong sign. Among undoped semimetals it had the measured sign in CoSi, NbP, NbAs, TaAs and ScAs, but on r²SCAN's bands not in Fe₂VAl.", "Doping only moves the Fermi level in the static crystal's bands, which is crude at 10²¹ per cm³. Phonon drag and polarons are left out, and whether the crystal can be so doped or so heated isn't calculated.", "The remaining notes are on the crystal's structure and ground state.", "A real form can lie above another if it is made at high pressure or temperature. DFT can also misrank two forms, as r²SCAN puts rutile above anatase, and hcp Co above bcc."], "caution": "Some of these results are doubtful; see the notes after them.", "values": {"net_doping_per_cm3": [1e+18, 1e+19, 1e+20, 1e+21], "seebeck_coefficient_microvolt_per_K": {"300 K": [-10, -10, -10, 4], "600 K": [-11, -11, -10, 2], "900 K": [-9, -9, -8, 0]}, "seebeck_coefficient_with_scattering_by_density_of_states_microvolt_per_K": {"300 K": [-3, -3, -4, -15], "600 K": [-12, -12, -12, -13], "900 K": [-15, -15, -15, -13]}, "conductivity_over_relaxation_time_1e18_per_ohm_m_s": {"300 K": [610, 610, 600, 570], "600 K": [620, 620, 610, 590], "900 K": [630, 630, 630, 620]}, "undoped_seebeck_coefficient_microvolt_per_K": {"300 K": -10, "600 K": -11, "900 K": -9}, "undoped_seebeck_coefficient_with_scattering_by_density_of_states_microvolt_per_K": {"300 K": -3, "600 K": -12, "900 K": -15}, "undoped_conductivity_over_relaxation_time_1e18_per_ohm_m_s": {"300 K": 610, "600 K": 620, "900 K": 630}, "undoped_carriers_of_each_sign_per_cm3": {"300 K": 1.5e+21, "600 K": 1.6e+21, "900 K": 1.6e+21}, "fermi_level_below_the_valence_band_top_eV": {"300 K": [0.72, 0.73, 0.74, 0.83], "600 K": [0.73, 0.73, 0.74, 0.83], "900 K": [0.72, 0.72, 0.73, 0.82]}, "conductivity_mass_in_electron_masses": {"300 K": [0.26, 0.26, 0.26, 0.22], "600 K": [0.25, 0.25, 0.24, 0.22], "900 K": [0.23, 0.23, 0.23, 0.21]}, "seebeck_mass_in_electron_masses": {"300 K": [0.7, 0.7, 0.78, 2.1], "600 K": [1.1, 1.1, 1.1, 1.7], "900 K": [1.1, 1.1, 1.2, 1.4]}, "highest_power_factor_over_relaxation_time_1e10_W_per_m_K2_s": {"300 K": 1.1, "600 K": 0.25, "900 K": 0.013}, "doping_at_that_power_factor_per_cm3": {"300 K": 1e+21, "600 K": 1e+21, "900 K": 1e+21}, "seebeck_coefficient_at_that_power_factor_microvolt_per_K": {"300 K": 4, "600 K": 2, "900 K": 0}, "overlap_of_these_bands_eV": 1.34}, "structure": {"cell": {"a": 2.913}, "sites": [["Ru", "1a", 0, 0, 0], ["Si", "1b", 0.5, 0.5, 0.5]], "relaxed_in": "r²SCAN", "starting_structure": "a calculated one from the Materials Project"}, "ground_state": {"method": "r²SCAN", "program": "dft", "energy_above_hull_meV_per_atom": 10, "magnetic_order": "none"}, "notes_on_the_results": {"notes": ["The undoped crystal's own electrons and holes change the coefficient by 10 μV/K or more up to 10²⁰ per cm³ at 300 K, up to 10²¹ at 600 K and up to 10²¹ at 900 K, and the second set's often at heavier doping and lower temperature too. Those values, of which some even have their sign reversed, hang on the overlap, and on giving electrons and holes the same relaxation time. HSE06 gives these bands no gap.", "The bands have an overlap of 1.34 eV, against an overlap of 1.32 eV without spin–orbit coupling. A narrow gap or an overlap can change much with the method, and these results with it.", "Within 0.3 eV of their top, the valence bands have maxima at R (one valley, shared by 2 bands). Valleys with a barrier of under 15 meV between them count as one.", "BoltzTraP2 interpolated the bands from 801 k-points that symmetry leaves distinct, and misses further points in and around the overlap by about 12 meV.", "If the real crystal has a gap, even HSE06 may leave it too narrow or closed, since the structure was relaxed without one, which can move the bonds that set it.", "The undoped values hang on the overlap, and the coefficient above all on the assumption that electrons and holes have the same relaxation time.", "The highest power factor is sought among the dopings of 10¹⁷ to 10²¹ per cm³ that give the coefficient the carriers' own sign, and leave the Fermi level within 0.5 eV of the overlap. At 300, 600 and 900 K it is still rising at one of those limits. At 300, 600 and 900 K its coefficient is under 100 μV/K in size, so the carriers' own conduction of heat would leave a poor thermoelectric.", "The remaining notes are on the crystal's structure and ground state.", "The crystal lies 10 meV per atom above another structure of this formula, one from the Materials Project in space group P2_13."]}, "run_times": {"this_property": ["r²SCAN+SOC single point with band energies, 4 runs (2 atoms, 2,048 k-points): from 10 s (bands at 263 k-points) to 16 s (bands at 70 k-points) on 4 vCPUs, summing to 47 s.", "BoltzTraP2, band interpolation and Boltzmann transport (2 atoms, 5 bands, 801 irreducible k-points): 99 s on 4 vCPUs (AMD EPYC).", "BoltzTraP2, band interpolation and search for valleys (2 atoms, 5 bands, 801 irreducible k-points): 75 s on 4 vCPUs (AMD EPYC).", "Together these used 15 vCPU-minutes."]}}